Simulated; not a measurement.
{"material": "amorphous Ta₈₄Ge₁₆ oxide", "family": "optical oxide films and glasses", "design": {"base": "Ta", "second": "Ge", "second_percent": 16, "third": null, "third_percent": 0, "fourth": null, "fourth_percent": 0}, "nominal_atomic_percent": {"Ge": 4.68, "O": 70.76, "Ta": 24.56}, "method": "One cell of this glass, which learned potentials quenched from the melt and DFT then relaxed. One cell's values scatter about the glass's. Springs kept the hot anions from pairing. So fast a quench leaves more disorder than a real glass has, and the composition may really crystallise or unmix. VASP then calculated the cells in r²SCAN+rVV10 at one k-point, without spin. A cell counts as relaxed if no force is over 0.15 eV/Å. A learned potential proposes how the ions follow a strain or a field, and directions in which it slides are pinned. That can leave one cell's modulus a fifth too high. The moduli are Voigt's averages, an upper bound. Neighbours are counted within 1.32 times the cation's usual distance to its three nearest anions, and their means are over the cations. The mean bond length averages each kind of bond's median. The formation energy is from the elements' crystals and molecules, whose runs had their own cutoff and k-meshes, with no correction. The electrons' responses are plain r²SCAN's. The spectrum is of independent electrons on a finer mesh, with the empty bands raised by HSE06's shift. Tauc's line is fitted where α is 30,000 to 200,000 per cm, and no gap is given where it ends well below the cells' lowest transitions. The index is at 633 nm, from ε∞ in a finite field, with that spectrum's dispersion.", "check_against_measurements": {"summary": "Against measurements on dense films and bulk glasses of oxides and oxynitrides, this method's mean error, and its root-mean-square error in a change, were: density 1% low and 5% (45 cases); Young's modulus 18% low and 21% (29 cases); index 1% high and 3% (34 cases); dielectric constant κ 3% low and 37% (76 cases); Tauc gap 13% low and 23% (31 cases, and 1 with no value). Over amorphous materials of all sorts, they were 1% high and 2% for 50 bond lengths, and 1% high and 13% for 53 coordination numbers. No formation energy or thermal conductivity was compared.", "properties": {"density": {"bar": "met", "least_change_taken_as_resolved": "12%"}, "Young's modulus": {"bar": "missed, with an error in a change of 21% (23% among films), against a bar of 11% and 64% for predicting no change", "least_change_taken_as_resolved": "26%"}, "refractive index": {"bar": "missed, with an error in a change of 4.1% among films, against a bar of 3.5% and 19% for predicting no change", "least_change_taken_as_resolved": "7%"}, "dielectric constant κ": {"bar": "missed, with an error in a change of 37% (45% among films), against a bar of 15% and 90% for predicting no change", "least_change_taken_as_resolved": "57%"}, "Tauc gap": {"bar": "missed, with an error in a change of 23%, against a bar of 9% and 39% for predicting no change", "least_change_taken_as_resolved": "26%"}, "mean bond length": {"bar": "missed, with an error in a change of 2.7% among films, against a bar of 2% and 22% for predicting no change", "least_change_taken_as_resolved": "4%"}, "mean coordination number": {"bar": "missed, with an error in a change of 13% (15% among films), against a bar of 10% and 69% for predicting no change", "least_change_taken_as_resolved": "17%"}}}, "atoms_in_the_cell": {"Ge": 5, "O": 70, "Ta": 24}, "density_g_per_cm3": 6.533, "youngs_modulus_gpa": 76.118, "mean_coordination": 5.207, "mean_bond_length_angstrom": 1.918, "formation_energy_ev_per_atom": -2.814, "static_dielectric_constant": 14.697, "refractive_index": 1.98, "tauc_gap_ev": 4.717, "bulk_modulus_gpa": 50.956, "shear_modulus_gpa": 30.422, "electronic_dielectric_constant": 3.773, "hse06_gap_between_levels_at_gamma_ev": 4.442, "failures": [], "structure_from_the_learned_potential": {"cubic_cell_side_angstrom": 11.423, "positions_angstrom": {"Ge": [[9.881, 1.189, 2.264], [6.645, 4.881, 8.054], [5.41, 3.743, 3.587], [2.173, 5.562, 0.692], [4.278, 6.461, 2.834]], "O": [[1.934, 5.836, 7.189], [5.414, 5.985, 8.5], [8.832, 3.551, 11.217], [3.591, 10.381, 3.955], [0.453, 3.014, 5.686], [7.71, 5.601, 0.928], [9.951, 3.256, 8.191], [1.137, 9.355, 2.95], [3.995, 8.925, 0.901], [1.011, 1.763, 8.096], [9.164, 2.748, 2.38], [2.031, 4.953, 4.41], [10.538, 7.183, 3.052], [2.883, 0.275, 1.674], [9.611, 9.794, 9.157], [11.237, 5.544, 8.928], [3.259, 10.807, 10.276], [2.194, 8.605, 5.764], [0.632, 11.047, 9.686], [10.495, 9.257, 5.141], [1.151, 6.878, 1.184], [6.199, 3.09, 5.031], [3.882, 2.851, 3.664], [9.897, 5.912, 11.103], [10.622, 0.641, 3.739], [8.067, 10.303, 7.135], [10.061, 0.546, 6.849], [6.533, 1.01, 6.655], [1.345, 11.064, 5.349], [6.554, 10.035, 2.592], [8.318, 8.07, 4.23], [2.194, 1.773, 10.658], [5.871, 3.642, 1.916], [4.013, 0.794, 5.512], [8.553, 7.584, 9.651], [3.195, 7.656, 8.79], [0.584, 8.158, 9.086], [5.585, 7.523, 2.454], [7.228, 5.185, 6.428], [3.934, 1.405, 8.287], [8.057, 4.953, 9.065], [3.771, 5.729, 1.321], [0.355, 6.874, 5.402], [5.881, 3.316, 7.93], [2.452, 10.772, 7.612], [10.275, 8.434, 0.192], [6.534, 8.294, 8.043], [4.572, 9.356, 6.736], [3.454, 3.264, 6.276], [10.151, 9.726, 2.545], [1.566, 3.989, 1.242], [4.096, 6.773, 6.175], [9.219, 7.579, 6.818], [6.509, 7.653, 11.137], [6.025, 10.594, 0.17], [8.836, 2.438, 5.723], [8.527, 0.095, 1.859], [11.296, 3.326, 10.461], [7.066, 1.992, 0.6], [7.71, 4.454, 3.376], [2.214, 5.52, 10.369], [1.05, 9.524, 0.344], [9.533, 5.344, 5.127], [1.887, 1.663, 3.736], [8.145, 11.03, 4.475], [4.938, 5.358, 3.994], [11.213, 1.226, 1.102], [5.338, 0.968, 2.634], [2.968, 7.244, 3.644], [8.037, 8.478, 1.46]], "Ta": [[8.076, 4.088, 5.153], [7.756, 3.751, 1.419], [9.997, 7.18, 5.045], [8.231, 0.422, 6.133], [2.784, 10.251, 0.513], [6.646, 0.407, 1.406], [8.342, 8.632, 8.068], [2.301, 6.734, 5.386], [1.456, 6.418, 8.864], [4.923, 2.09, 6.86], [9.74, 4.477, 9.831], [2.292, 0.568, 8.968], [0.106, 10.419, 4.18], [4.697, 7.61, 7.726], [8.352, 9.555, 3.179], [8.476, 7.145, 0.046], [5.969, 8.744, 1.085], [3.162, 10.225, 5.879], [10.932, 2.185, 7.091], [0.003, 8.244, 1.829], [3.601, 0.788, 3.47], [11.171, 9.458, 10.071], [2.204, 3.205, 4.889], [0.894, 2.525, 0.257]]}}, "structure_relaxed_by_dft": {"cubic_cell_side_angstrom": 11.398, "positions_angstrom": {"Ge": [[9.832, 1.219, 2.282], [6.619, 4.86, 8.134], [5.467, 3.758, 3.572], [2.195, 5.56, 0.692], [4.284, 6.466, 2.838]], "O": [[1.9, 5.828, 7.171], [5.375, 5.971, 8.528], [8.869, 3.501, 11.252], [3.608, 10.352, 3.956], [0.47, 2.978, 5.632], [7.711, 5.579, 0.97], [9.923, 3.28, 8.164], [1.152, 9.364, 2.926], [3.981, 8.816, 0.86], [1.011, 1.781, 8.077], [9.043, 2.751, 2.478], [2.032, 4.948, 4.372], [10.492, 7.18, 3.008], [2.979, 0.245, 1.642], [9.544, 9.792, 9.152], [11.184, 5.559, 8.933], [3.257, 10.757, 10.229], [2.176, 8.584, 5.762], [0.618, 11.064, 9.663], [10.493, 9.225, 5.105], [1.17, 6.881, 1.177], [6.117, 3.082, 5.124], [3.908, 2.848, 3.652], [9.917, 5.875, 11.139], [10.574, 0.673, 3.759], [8.085, 10.223, 7.057], [10.056, 0.542, 6.83], [6.532, 0.986, 6.682], [1.343, 11.068, 5.34], [6.525, 10.016, 2.54], [8.285, 8.077, 4.211], [2.227, 1.759, 10.654], [5.784, 3.634, 1.838], [4.007, 0.801, 5.501], [8.6, 7.517, 9.616], [3.178, 7.65, 8.79], [0.569, 8.167, 9.052], [5.615, 7.506, 2.465], [7.27, 5.153, 6.521], [3.926, 1.412, 8.258], [8.008, 4.915, 9.174], [3.796, 5.748, 1.305], [0.338, 6.832, 5.356], [5.861, 3.301, 7.972], [2.432, 10.748, 7.595], [10.251, 8.42, 0.181], [6.547, 8.246, 8.031], [4.566, 9.337, 6.738], [3.437, 3.273, 6.266], [10.144, 9.747, 2.521], [1.578, 3.995, 1.261], [4.082, 6.744, 6.183], [9.226, 7.516, 6.784], [6.521, 7.597, 11.096], [5.955, 10.553, 0.142], [8.809, 2.43, 5.732], [8.5, 0.107, 1.822], [11.319, 3.321, 10.423], [7.023, 1.989, 0.542], [7.449, 4.376, 3.422], [2.201, 5.506, 10.341], [1.036, 9.53, 0.327], [9.436, 5.329, 4.982], [1.905, 1.64, 3.662], [8.11, 11.03, 4.431], [4.894, 5.345, 4.008], [11.153, 1.273, 1.116], [5.409, 0.995, 2.669], [2.964, 7.258, 3.634], [8.033, 8.463, 1.441]], "Ta": [[8.02, 4.066, 5.191], [7.689, 3.72, 1.402], [9.96, 7.175, 4.995], [8.221, 0.405, 6.117], [2.805, 10.19, 0.493], [6.617, 0.403, 1.362], [8.357, 8.581, 8.045], [2.289, 6.717, 5.368], [1.44, 6.426, 8.846], [4.935, 2.111, 6.825], [9.75, 4.449, 9.842], [2.298, 0.592, 8.949], [0.112, 10.42, 4.158], [4.681, 7.603, 7.725], [8.327, 9.555, 3.138], [8.484, 7.11, 0.051], [5.95, 8.706, 1.054], [3.152, 10.208, 5.87], [10.909, 2.197, 7.055], [0.012, 8.248, 1.804], [3.637, 0.789, 3.449], [11.135, 9.473, 10.042], [2.231, 3.196, 4.838], [0.924, 2.524, 0.274]]}}, "run_times": ["melt and quench on the learned potential PET-MAD-S 1.6 (with VASP's single points, to correct its pressure), 6 runs (96 to 99 atoms): 6,689 to 11,452 s each on 4 vCPUs (AMD EPYC).", "r²SCAN+rVV10 relaxation in VASP, 6 runs (96 to 99 atoms): 842 to 6,859 s each on 16 vCPUs (AMD EPYC, Intel Xeon).", "r²SCAN response to a field in VASP, 4 runs (96 to 99 atoms): 2,569 to 4,632 s each on 16 vCPUs (AMD EPYC).", "r²SCAN+rVV10 force constants in VASP, 4 runs (96 to 99 atoms): 1,032 to 2,381 s each on 16 vCPUs (AMD EPYC, Intel Xeon).", "r²SCAN+rVV10 elastic constants in VASP, 6 runs (96 to 99 atoms): 1,459 to 3,441 s each on 16 vCPUs (AMD EPYC).", "HSE06 levels in VASP, 4 runs (96 to 99 atoms): 223 to 355 s each on 16 vCPUs (AMD EPYC, Intel Xeon).", "r²SCAN optical spectrum in VASP, 4 runs (96 to 99 atoms): 600 to 1,031 s each on 16 vCPUs (Intel Xeon).", "r²SCAN response to a field in VASP (again, by damped steps, as the Born charges had missed their sum rule), 2 runs (96 to 99 atoms): 2,275 to 2,543 s each on 16 vCPUs (Intel Xeon)."]}